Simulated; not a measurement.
{"material": "amorphous Ta₃₆Ge₂₈Zr₂₂Hf₁₄ oxide", "family": "optical oxide films and glasses", "design": {"base": "Ta", "second": "Hf", "second_percent": 14, "third": "Ge", "third_percent": 28, "fourth": "Zr", "fourth_percent": 22}, "nominal_atomic_percent": {"Ge": 8.81, "Hf": 4.4, "O": 68.55, "Ta": 11.32, "Zr": 6.92}, "method": "One cell of this glass, which learned potentials quenched from the melt and DFT then relaxed. One cell's values scatter about the glass's. Springs kept the hot anions from pairing. So fast a quench leaves more disorder than a real glass has, and the composition may really crystallise or unmix. VASP then calculated the cells in r²SCAN+rVV10 at one k-point, without spin. A cell counts as relaxed if no force is over 0.15 eV/Å. A learned potential proposes how the ions follow a strain or a field, and directions in which it slides are pinned. That can leave one cell's modulus a fifth too high. The moduli are Voigt's averages, an upper bound. Neighbours are counted within 1.32 times the cation's usual distance to its three nearest anions, and their means are over the cations. The mean bond length averages each kind of bond's median. The formation energy is from the elements' crystals and molecules, whose runs had their own cutoff and k-meshes, with no correction. The electrons' responses are plain r²SCAN's. The spectrum is of independent electrons on a finer mesh, with the empty bands raised by HSE06's shift. Tauc's line is fitted where α is 30,000 to 200,000 per cm, and no gap is given where it ends well below the cells' lowest transitions. The index is at 633 nm, from ε∞ in a finite field, with that spectrum's dispersion.", "check_against_measurements": {"summary": "Against measurements on dense films and bulk glasses of oxides and oxynitrides, this method's mean error, and its root-mean-square error in a change, were: density 1% low and 5% (45 cases); Young's modulus 18% low and 21% (29 cases); index 1% high and 3% (34 cases); dielectric constant κ 3% low and 37% (76 cases); Tauc gap 13% low and 23% (31 cases, and 1 with no value). Over amorphous materials of all sorts, they were 1% high and 2% for 50 bond lengths, and 1% high and 13% for 53 coordination numbers. No formation energy or thermal conductivity was compared.", "properties": {"density": {"bar": "met", "least_change_taken_as_resolved": "12%"}, "Young's modulus": {"bar": "missed, with an error in a change of 21% (23% among films), against a bar of 11% and 64% for predicting no change", "least_change_taken_as_resolved": "26%"}, "refractive index": {"bar": "missed, with an error in a change of 4.1% among films, against a bar of 3.5% and 19% for predicting no change", "least_change_taken_as_resolved": "7%"}, "dielectric constant κ": {"bar": "missed, with an error in a change of 37% (45% among films), against a bar of 15% and 90% for predicting no change", "least_change_taken_as_resolved": "57%"}, "Tauc gap": {"bar": "missed, with an error in a change of 23%, against a bar of 9% and 39% for predicting no change", "least_change_taken_as_resolved": "26%"}, "mean bond length": {"bar": "missed, with an error in a change of 2.7% among films, against a bar of 2% and 22% for predicting no change", "least_change_taken_as_resolved": "4%"}, "mean coordination number": {"bar": "missed, with an error in a change of 13% (15% among films), against a bar of 10% and 69% for predicting no change", "least_change_taken_as_resolved": "17%"}}}, "atoms_in_the_cell": {"Ge": 9, "Hf": 4, "O": 70, "Ta": 12, "Zr": 7}, "density_g_per_cm3": 6.214, "youngs_modulus_gpa": 103.562, "mean_coordination": 5.531, "mean_bond_length_angstrom": 1.987, "formation_energy_ev_per_atom": -2.886, "static_dielectric_constant": 13.09, "refractive_index": 1.973, "tauc_gap_ev": 4.887, "bulk_modulus_gpa": 80.833, "shear_modulus_gpa": 40.251, "electronic_dielectric_constant": 3.767, "hse06_gap_between_levels_at_gamma_ev": 4.879, "failures": [], "structure_from_the_learned_potential": {"cubic_cell_side_angstrom": 11.316, "positions_angstrom": {"Ge": [[0.724, 4.299, 1.414], [4.489, 1.235, 8.049], [8.235, 7.404, 2.453], [4.56, 2.723, 5.0], [8.188, 7.207, 8.275], [3.464, 3.796, 9.35], [6.193, 5.005, 1.76], [10.793, 3.443, 4.297], [1.45, 8.013, 7.487]], "Hf": [[6.71, 10.18, 9.532], [1.622, 8.258, 4.247], [10.781, 9.163, 0.936], [5.393, 9.521, 0.93]], "O": [[6.109, 8.503, 10.541], [5.348, 7.174, 5.708], [9.517, 6.249, 8.839], [4.452, 7.639, 8.032], [4.472, 1.49, 1.021], [6.001, 0.41, 8.284], [7.536, 5.825, 2.497], [2.983, 3.531, 11.021], [4.145, 4.76, 6.642], [10.939, 4.368, 2.812], [1.667, 9.323, 0.125], [3.162, 0.174, 8.431], [11.13, 1.722, 3.97], [0.144, 11.206, 1.586], [8.955, 7.809, 3.937], [8.358, 11.178, 8.834], [7.955, 10.289, 4.821], [4.663, 1.425, 3.832], [6.713, 10.934, 0.05], [1.563, 6.308, 7.567], [0.095, 5.084, 11.306], [9.536, 10.349, 6.888], [2.616, 8.579, 6.182], [3.116, 7.417, 3.078], [2.809, 6.92, 10.813], [6.194, 9.537, 7.246], [6.649, 6.524, 8.805], [8.46, 7.652, 6.642], [2.217, 8.902, 8.808], [0.471, 3.85, 5.626], [4.782, 5.265, 2.808], [2.166, 6.085, 4.819], [2.168, 10.357, 4.146], [9.304, 9.823, 2.152], [6.987, 8.686, 2.163], [7.288, 2.152, 10.722], [6.155, 3.415, 4.965], [10.006, 10.762, 11.003], [6.954, 5.115, 6.692], [8.707, 4.608, 10.771], [2.38, 0.956, 2.678], [2.288, 3.666, 2.233], [8.301, 3.295, 7.982], [1.8, 5.909, 1.764], [9.149, 3.703, 4.908], [8.298, 8.757, 9.171], [7.601, 1.574, 6.134], [4.595, 9.994, 4.915], [8.026, 0.9, 2.45], [0.606, 2.482, 0.853], [11.17, 8.721, 7.557], [4.184, 1.776, 6.423], [0.834, 8.375, 2.288], [2.048, 0.77, 11.097], [0.116, 7.606, 5.244], [3.211, 3.776, 4.592], [5.832, 10.888, 2.513], [2.179, 3.631, 8.22], [5.83, 5.516, 0.161], [4.501, 7.708, 0.998], [3.617, 9.844, 1.948], [0.527, 11.15, 9.443], [4.221, 10.181, 10.563], [4.455, 5.246, 9.099], [11.015, 10.153, 4.311], [10.687, 8.277, 10.418], [10.195, 2.103, 10.152], [6.523, 3.325, 1.852], [9.441, 7.384, 1.137], [4.685, 2.556, 9.15]], "Ta": [[4.676, 8.72, 6.418], [7.789, 10.445, 2.977], [2.751, 2.124, 1.008], [2.538, 7.816, 1.115], [2.498, 10.385, 9.876], [0.631, 0.141, 3.395], [7.714, 3.452, 6.068], [11.314, 0.848, 11.042], [8.581, 3.056, 9.825], [3.923, 11.026, 3.428], [2.993, 5.369, 3.265], [5.363, 5.938, 7.323]], "Zr": [[9.799, 8.694, 5.552], [4.886, 6.87, 10.388], [9.993, 6.289, 10.746], [2.049, 4.705, 6.481], [10.076, 9.889, 8.935], [7.671, 11.07, 6.802], [6.53, 1.491, 1.196]]}}, "structure_relaxed_by_dft": {"cubic_cell_side_angstrom": 11.228, "positions_angstrom": {"Ge": [[0.767, 4.297, 1.348], [4.391, 1.223, 7.949], [8.271, 7.324, 2.487], [4.495, 2.747, 4.958], [8.096, 7.146, 8.188], [3.386, 3.771, 9.286], [6.187, 4.961, 1.801], [10.693, 3.431, 4.207], [1.257, 7.889, 7.268]], "Hf": [[6.577, 10.083, 9.451], [1.602, 8.208, 4.217], [10.717, 9.089, 0.912], [5.394, 9.401, 0.945]], "O": [[6.132, 8.39, 10.514], [5.243, 7.132, 5.657], [9.445, 6.167, 8.687], [4.416, 7.592, 8.008], [4.462, 1.439, 1.004], [5.923, 0.443, 8.186], [7.528, 5.765, 2.563], [2.942, 3.568, 10.972], [4.114, 4.658, 6.585], [10.873, 4.376, 2.739], [1.632, 9.267, 0.115], [3.117, 0.08, 8.264], [11.028, 1.702, 3.921], [0.188, 11.116, 1.571], [9.093, 7.697, 3.936], [8.22, 11.123, 8.795], [7.918, 10.147, 4.832], [4.656, 1.457, 3.776], [6.663, 10.831, 0.077], [1.551, 6.214, 7.555], [0.169, 5.046, 11.123], [9.469, 10.394, 6.844], [2.603, 8.533, 6.125], [3.122, 7.396, 3.095], [2.808, 6.927, 10.712], [6.148, 9.457, 7.251], [6.58, 6.429, 8.759], [8.296, 7.646, 6.556], [2.061, 8.795, 8.641], [0.393, 3.826, 5.591], [4.775, 5.215, 2.848], [2.079, 6.049, 4.777], [2.203, 10.264, 4.098], [9.291, 9.734, 2.179], [6.987, 8.588, 2.204], [7.235, 2.145, 10.634], [6.064, 3.477, 4.894], [9.916, 10.706, 10.946], [6.914, 5.129, 6.624], [8.657, 4.589, 10.69], [2.375, 0.956, 2.666], [2.291, 3.656, 2.216], [8.221, 3.259, 7.875], [1.812, 5.905, 1.73], [9.038, 3.69, 4.76], [8.204, 8.688, 9.096], [7.445, 1.586, 5.995], [4.609, 9.981, 4.91], [8.011, 0.888, 2.453], [0.609, 2.468, 0.847], [10.904, 8.619, 7.592], [4.042, 1.766, 6.334], [0.837, 8.309, 2.28], [2.067, 0.771, 10.968], [0.249, 7.608, 5.522], [3.1, 3.741, 4.557], [5.815, 10.779, 2.527], [2.093, 3.546, 8.17], [5.806, 5.401, 0.181], [4.523, 7.582, 1.039], [3.593, 9.758, 1.891], [0.528, 11.054, 9.348], [4.226, 9.998, 10.382], [4.392, 5.198, 9.028], [11.014, 9.986, 4.306], [10.593, 8.23, 10.312], [10.147, 2.099, 10.013], [6.51, 3.28, 1.909], [9.415, 7.308, 1.118], [4.578, 2.501, 9.102]], "Ta": [[4.599, 8.683, 6.403], [7.765, 10.345, 2.99], [2.752, 2.102, 0.994], [2.56, 7.794, 1.121], [2.45, 10.221, 9.724], [0.651, 0.129, 3.376], [7.641, 3.462, 5.971], [0.025, 0.863, 10.947], [8.524, 3.044, 9.72], [3.939, 10.958, 3.393], [2.975, 5.339, 3.251], [5.294, 5.896, 7.252]], "Zr": [[9.727, 8.684, 5.606], [4.884, 6.786, 10.328], [9.954, 6.247, 10.592], [1.991, 4.631, 6.44], [9.942, 9.877, 8.901], [7.561, 11.032, 6.759], [6.523, 1.474, 1.195]]}}, "run_times": ["melt and quench on the learned potential PET-MAD-S 1.6 (with VASP's single points, to correct its pressure), 6 runs (98 to 102 atoms): 9,352 to 10,259 s each on 4 vCPUs (AMD EPYC).", "r²SCAN+rVV10 relaxation in VASP, 6 runs (98 to 102 atoms): 836 to 3,992 s each on 16 vCPUs (AMD EPYC, Intel Xeon).", "r²SCAN response to a field in VASP, 4 runs (98 to 102 atoms): 1,774 to 3,394 s each on 16 vCPUs (AMD EPYC).", "r²SCAN+rVV10 force constants in VASP, 4 runs (98 to 102 atoms): 968 to 1,500 s each on 16 vCPUs (AMD EPYC, Intel Xeon).", "r²SCAN+rVV10 elastic constants in VASP, 6 runs (98 to 102 atoms): 1,880 to 5,103 s each on 16 vCPUs (AMD EPYC, Intel Xeon).", "HSE06 levels in VASP, 4 runs (98 to 102 atoms): 268 to 411 s each on 16 vCPUs (AMD EPYC, Intel Xeon).", "r²SCAN optical spectrum in VASP, 4 runs (98 to 102 atoms): 704 to 1,061 s each on 16 vCPUs (AMD EPYC, Intel Xeon)."]}